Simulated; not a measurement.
{"title": "The resistivity that dilute O adds to Al6Re", "method": "Plane-wave PAW DFT in our DFT code, at 570 eV with a Fermi–Dirac smearing of 0.1 eV. In a small cell of 56 sites, r²SCAN relaxed each defect from one or more shaken starts with no symmetry, and the lowest end was searched for lower electronic and magnetic states in each functional but LAK, which is run without spin, and only where r²SCAN finds no moment. A moment that gains under 0.01 eV is dropped. That form, and up to two within 0.2 eV of it, were then relaxed with their symmetry held in a large cell of 224 sites at the crystal's own lattice, which chose between them. The resistivity is that of a lone defect in the infinite metal, to all orders in the large cell's self-consistent potential (on 3×3×3 k-points), and is averaged over its equivalent sites and orientations. One at.% is one defect for each 100 of the crystal's atoms. At the Al site 8f and the Al site 8g, a separate search in that small cell began with the guest in holes beside the empty site, or in the place of an unlike neighbour that had moved onto it. A few of its lowest new ends were further starts, and were ranked in the large cell too. One is taken if it's lower by about 0.02 eV or more. At the Al site 8f, a lower form of another sort, with the guest well off that site or a host atom off its own, is given separately, as a pair. Its gain is from the final runs, while the energies of the next lowest ends are the relaxations', so the two can differ. PBEsol, RPBE and LAK take the same structure, scaled to their own volume of the crystal. It's the cold, dilute limit, with no phonons, clusters or Kondo effect, and with no spin–orbit coupling unless that is named.", "our tests": "In our r²SCAN tests on about ten symmetric defects in six good metals, a denser mesh or a smearing of 0.04 eV changed the resistivity by at most 2%, and a cell of half the size by at most 4% (or 5% for one very weak scatterer). On 28 impurities' places, about twice as many fresh starts of the same kinds found nothing lower by more than about 0.01 eV, but other kinds of start often did. The functionals' spread is no bound on the error. Every guest between the sites also had a separate search, which began with it in a host atom's place. That found a lower form for about one in twelve, all in compounds, and their records give that form or tell of it. About half of all the guests between the sites also had a wider search in VASP, which led to a form lower than ours for about 4% of them, so some of the rest probably have one too. Where H, B, C, N, O, F, P, S, Cl or Ar stands for a host atom, it was also searched from farther off that site. That found a lower form or pair at about one site in five, as their records say. Other guests had that search only in a few roomy hosts. About 600 of the searched sites also had a wider search in VASP, which led to a still lower form or pair at about 4% of them, so some of the rest probably have one too.", "lab check": "This method passed its lab check on elemental metals. The main method differed from the measured residual resistivities of 67 solutes and vacancies, in 12 elemental metals, by 30% on average, where our limit for passing is 35%. The 6 vacancies were off by a factor of 1.6 on average (5 too high), and the 12 solutes in cobalt by a factor of 1.6 on average (11 too low). The worst was a magnetic solute, too low by a factor of 4.9 in r²SCAN, but within a quarter in three other functionals. The main method differed from 6 less certain values, among them Ru's only two, by a factor of 2.3 on average. We found no measurement for Rh, Ir or a compound.", "host": {"formula": "Al6Re", "structure": "space group Cmcm", "space group": "Cmcm (63)", "a, b and c in r²SCAN, Å": [7.588, 6.575, 8.999]}, "defects": [{"defect": "O between the sites", "the added resistivity in the dilute limit, in µΩ·cm per at.%, as a mean over directions": {"r²SCAN": 19.2, "PBEsol": 19.4, "RPBE": 19.8, "LAK": 18.2}, "the methods' range, as % of their mean": 8, "that resistivity along each axis, in r²SCAN": {"a": 36.3, "b": 10.4, "c": 10.8}, "that resistivity from the small cell, in r²SCAN": {"relaxed": 17.6, "relaxed, with spin–orbit coupling": 20.0}, "the relaxed defect, in r²SCAN": {"nearest atoms' distances from it, Å (and those of their sites in the perfect crystal)": ["2 Al at 1.87 (1.75)", "2 Al at 1.88 (1.77)"], "largest move of a host atom, Å": 0.12, "swelling of the crystal at a fixed number of sites, Å³, from the stress": 6.2}, "search": {"starts": 7, "of which ended in this form": 3, "next lowest ends, in r²SCAN": [{"eV higher, in the small cell": 0.32, "nearest atoms": {"Al": 4}, "shortest distance, Å": 1.78}, {"eV higher, in the small cell": 1.12, "nearest atoms": {"Al": 4}, "shortest distance, Å": 1.84}, {"eV higher, in the small cell": 1.46, "nearest atoms": {"Al": 4}, "shortest distance, Å": 1.83}]}, "doubts": ["Some of these results are doubtful; see the notes after them."], "notes_on_the_results": {"doubts": ["Defects add very much in this crystal, as they do in semimetals. The value is only the slope at vanishing concentration, with the pure, cold crystal's Fermi level. A whole at.% would shift and blur the bands, and may add far less, as it may at room temperature."]}}, {"defect": "O beside a vacancy on the Al site 8e", "the added resistivity in the dilute limit, in µΩ·cm per at.%, as a mean over directions": {"r²SCAN": 61.6, "PBEsol": 61.3, "RPBE": 63.3, "LAK": 62.7}, "the methods' range, as % of their mean": 3, "that resistivity along each axis, in r²SCAN": {"a": 93.2, "b": 49.8, "c": 41.6}, "that resistivity from the small cell, in r²SCAN": {"relaxed": 66.6, "with the host's atoms left on their sites": 84.0, "relaxed, with spin–orbit coupling": 70.5}, "the relaxed defect, in r²SCAN": {"nearest atoms' distances from it, Å (and those of their sites in the perfect crystal)": ["1 Al at 1.77 (1.71)", "1 Al at 1.78 (1.62)", "1 Al at 1.86 (2.21)"], "largest move of a host atom, Å": 0.39, "distance from the site's middle, Å": 1.54, "swelling of the crystal at a fixed number of sites, Å³, from the stress": 3.2}, "search": {"starts": 6, "of which ended in this form": 2, "next lowest ends, in r²SCAN": [{"eV higher, in the small cell": 0.55, "nearest atoms": {"Al": 4}, "shortest distance, Å": 1.85}, {"eV higher, in the small cell": 0.85, "nearest atoms": {"Al": 3, "Re": 1}, "shortest distance, Å": 1.85}, {"eV higher, in the small cell": 1.11, "nearest atoms": {"Al": 3, "Re": 1}, "shortest distance, Å": 1.84}]}, "doubts": ["Some of these results are doubtful; see the notes after them."], "notes_on_the_results": {"doubts": ["Defects add very much in this crystal, as they do in semimetals. The value is only the slope at vanishing concentration, with the pure, cold crystal's Fermi level. A whole at.% would shift and blur the bands, and may add far less, as it may at room temperature.", "In r²SCAN it lies 0.2 eV above two separate defects, O between the sites and a vacancy on the Al site 8e, so it's probably only metastable against parting into those."]}}, {"defect": "O beside a vacancy on the Al site 8f", "the added resistivity in the dilute limit, in µΩ·cm per at.%, as a mean over directions": {"r²SCAN": 65.8, "PBEsol": 65.7, "RPBE": 67.5, "LAK": 67.1}, "the methods' range, as % of their mean": 3, "that resistivity along each axis, in r²SCAN": {"a": 96.8, "b": 49.9, "c": 50.8}, "that resistivity from the small cell, in r²SCAN": {"relaxed": 73.3, "with the host's atoms left on their sites": 89.0, "relaxed, with spin–orbit coupling": 76.8}, "the relaxed defect, in r²SCAN": {"nearest atoms' distances from it, Å (and those of their sites in the perfect crystal)": ["1 Al at 1.75 (1.56)", "1 Al at 1.75 (1.67)", "1 Al at 1.86 (2.11)"], "largest move of a host atom, Å": 0.25, "distance from the site's middle, Å": 1.79, "swelling of the crystal at a fixed number of sites, Å³, from the stress": 3.5}, "search": {"starts": 11, "of which ended in this form": 1, "next lowest ends, in r²SCAN": [{"eV higher, in the large cell": 0.05, "nearest atoms": {"Al": 3}, "shortest distance, Å": 1.77}, {"eV higher, in the small cell": 0.52, "nearest atoms": {"Al": 4}, "shortest distance, Å": 1.79}, {"eV higher, in the small cell": 0.94, "nearest atoms": {"Al": 3}, "shortest distance, Å": 1.82}]}, "doubts": ["Some of these results are doubtful; see the notes after them."], "notes_on_the_results": {"doubts": ["Defects add very much in this crystal, as they do in semimetals. The value is only the slope at vanishing concentration, with the pure, cold crystal's Fermi level. A whole at.% would shift and blur the bands, and may add far less, as it may at room temperature.", "In r²SCAN it's only metastable, since the same atoms are 0.10 eV lower as a pair: O in a hole 3.1 Å from a vacancy on the Al site 8f."]}}, {"defect": "O in a hole 3.2 Å from a vacancy on the Al site 8g", "the added resistivity in the dilute limit, in µΩ·cm per at.%, as a mean over directions": {"r²SCAN": 69.8, "PBEsol": 65.9, "RPBE": 65.8, "LAK": 69.4}, "the methods' range, as % of their mean": 6, "that resistivity along each axis, in r²SCAN": {"a": 107.0, "b": 51.2, "c": 51.8}, "that resistivity from the small cell, in r²SCAN": {"relaxed": 77.5, "with the host's atoms left on their sites": 95.4, "relaxed, with spin–orbit coupling": 82.1}, "the relaxed defect, in r²SCAN": {"nearest atoms' distances from it, Å (and those of their sites in the perfect crystal)": ["1 Al at 1.87 (1.73)", "2 Al at 1.87 (1.76)", "1 Al at 1.87 (1.78)"], "largest move of a host atom, Å": 0.15, "distance from the site's middle, Å": 3.24, "swelling of the crystal at a fixed number of sites, Å³, from the stress": 6.8}, "search": {"starts": 11, "of which ended in this form": 1, "next lowest ends, in r²SCAN": [{"eV higher, in the large cell": 0.08, "nearest atoms": {"Al": 3}, "shortest distance, Å": 1.75}, {"eV higher, in the large cell": 0.12, "nearest atoms": {"Al": 3}, "shortest distance, Å": 1.78}, {"eV higher, in the small cell": 1.16, "nearest atoms": {"Al": 3}, "shortest distance, Å": 1.82}]}, "doubts": ["Some of these results are doubtful; see the notes after them."], "notes_on_the_results": {"doubts": ["Defects add very much in this crystal, as they do in semimetals. The value is only the slope at vanishing concentration, with the pure, cold crystal's Fermi level. A whole at.% would shift and blur the bands, and may add far less, as it may at room temperature."]}}, {"defect": "O beside a vacancy on the Re site", "the added resistivity in the dilute limit, in µΩ·cm per at.%, as a mean over directions": {"r²SCAN": 133.0, "PBEsol": 135.0, "RPBE": 142.0, "LAK": 136.0}, "the methods' range, as % of their mean": 7, "that resistivity along each axis, in r²SCAN": {"a": 218.0, "b": 89.7, "c": 91.0}, "that resistivity from the small cell, in r²SCAN": {"relaxed": 134.0, "with the host's atoms left on their sites": 116.0, "relaxed, with spin–orbit coupling": 139.0}, "the relaxed defect, in r²SCAN": {"nearest atoms' distances from it, Å (and those of their sites in the perfect crystal)": ["1 Al at 1.84 (1.68)", "1 Al at 1.86 (1.75)", "1 Al at 1.88 (1.74)", "1 Al at 2.06 (2.20)"], "largest move of a host atom, Å": 0.23, "distance from the site's middle, Å": 2.37, "swelling of the crystal at a fixed number of sites, Å³, from the stress": 0.1}, "search": {"starts": 10, "of which ended in this form": 2, "next lowest ends, in r²SCAN": [{"eV higher, in the small cell": 0.25, "nearest atoms": {"Al": 4}, "shortest distance, Å": 1.84}, {"eV higher, in the small cell": 0.38, "nearest atoms": {"Al": 3}, "shortest distance, Å": 1.83}, {"eV higher, in the small cell": 0.92, "nearest atoms": {"Al": 4}, "shortest distance, Å": 1.86}]}, "doubts": ["Some of these results are doubtful; see the notes after them."], "notes_on_the_results": {"doubts": ["Defects add very much in this crystal, as they do in semimetals. The value is only the slope at vanishing concentration, with the pure, cold crystal's Fermi level. A whole at.% would shift and blur the bands, and may add far less, as it may at room temperature.", "In r²SCAN it lies 0.3 eV above two separate defects, O between the sites and a vacancy on the Re site, so it's probably only metastable against parting into those."]}}], "lower pairs": [{"defect": "O in a hole 3.1 Å from a vacancy on the Al site 8f", "the added resistivity in the dilute limit, in µΩ·cm per at.%, as a mean over directions": {"r²SCAN": 75.8, "PBEsol": 74.3, "RPBE": 74.6, "LAK": 74.9}, "the methods' range, as % of their mean": 2, "its energy less that of O beside a vacancy on the Al site 8f, which has the same atoms, eV": {"r²SCAN": -0.1, "PBEsol": -0.16, "RPBE": -0.08}, "that resistivity along each axis, in r²SCAN": {"a": 114.0, "b": 57.5, "c": 55.9}, "that resistivity from the small cell, in r²SCAN": {"relaxed": 82.8, "with the host's atoms left on their sites": 107.0, "relaxed, with spin–orbit coupling": 86.4}, "the relaxed defect, in r²SCAN": {"nearest atoms' distances from it, Å (and those of their sites in the perfect crystal)": ["2 Al at 1.86 (1.74)", "1 Al at 1.87 (1.87)", "1 Al at 1.93 (1.69)"], "largest move of a host atom, Å": 0.3, "distance from the site's middle, Å": 3.09, "swelling of the crystal at a fixed number of sites, Å³, from the stress": 2.5}, "search": {"starts": 11, "of which ended in this form": 1, "next lowest ends, in r²SCAN": [{"eV higher, in the large cell": 0.1, "nearest atoms": {"Al": 3}, "shortest distance, Å": 1.75}]}, "doubts": ["Some of these results are doubtful; see the notes after them."], "notes_on_the_results": {"doubts": ["Defects add very much in this crystal, as they do in semimetals. The value is only the slope at vanishing concentration, with the pure, cold crystal's Fermi level. A whole at.% would shift and blur the bands, and may add far less, as it may at room temperature.", "In r²SCAN the pair is hardly bound, if at all, as its energy is +0.09 eV against two separate defects, O between the sites and a vacancy on the Al site 8f."]}}], "where it sits": {"about": "Each place's energy over the lowest one's, in eV, with any host atom that it replaces returned to the crystal. Vibrations are left out, and this doesn't say how much dissolves. The energies depend on the host's chemical potentials, and are given at the two outer bounds, where one of its own point defects costs nothing. A compound that forms a second phase first can stop an eV or more short of either. A functional is left out if those defects lack it, or if in it they would form by themselves. A place that is lowest at both bounds is lowest at any composition, and otherwise these don't settle it.", "at the bound that is rich in Al": {"between the sites": {"r²SCAN": 0.0, "PBEsol": 0.0, "RPBE": 0.0}, "beside a vacancy on the Al site 8e": {"r²SCAN": 2.52, "PBEsol": 2.51, "RPBE": 2.22}, "beside a vacancy on the Al site 8f": {"r²SCAN": 1.6, "PBEsol": 1.67, "RPBE": 1.41}, "in a hole 3.2 Å from a vacancy on the Al site 8g": {"r²SCAN": 2.48, "PBEsol": 2.49, "RPBE": 2.24}, "beside a vacancy on the Re site": {"r²SCAN": 0.4, "PBEsol": 0.37, "RPBE": 0.28}, "in a hole 3.1 Å from a vacancy on the Al site 8f": {"r²SCAN": 1.5, "PBEsol": 1.51, "RPBE": 1.33}}, "at the bound that is rich in Re": {"between the sites": {"r²SCAN": 0.0, "PBEsol": 0.0, "RPBE": 0.0}, "beside a vacancy on the Al site 8e": {"r²SCAN": 2.07, "PBEsol": 2.07, "RPBE": 1.8}, "beside a vacancy on the Al site 8f": {"r²SCAN": 1.15, "PBEsol": 1.24, "RPBE": 0.99}, "in a hole 3.2 Å from a vacancy on the Al site 8g": {"r²SCAN": 2.03, "PBEsol": 2.06, "RPBE": 1.82}, "beside a vacancy on the Re site": {"r²SCAN": 3.08, "PBEsol": 2.96, "RPBE": 2.81}, "in a hole 3.1 Å from a vacancy on the Al site 8f": {"r²SCAN": 1.05, "PBEsol": 1.08, "RPBE": 0.91}}, "halfway between those": {"between the sites": {"r²SCAN": 0.0, "PBEsol": 0.0, "RPBE": 0.0}, "beside a vacancy on the Al site 8e": {"r²SCAN": 2.29, "PBEsol": 2.29, "RPBE": 2.01}, "beside a vacancy on the Al site 8f": {"r²SCAN": 1.37, "PBEsol": 1.46, "RPBE": 1.2}, "in a hole 3.2 Å from a vacancy on the Al site 8g": {"r²SCAN": 2.25, "PBEsol": 2.28, "RPBE": 2.03}, "beside a vacancy on the Re site": {"r²SCAN": 1.74, "PBEsol": 1.66, "RPBE": 1.55}, "in a hole 3.1 Å from a vacancy on the Al site 8f": {"r²SCAN": 1.27, "PBEsol": 1.29, "RPBE": 1.12}}}, "series": ["The resistivity of O between the sites in conductors for wiring (those whose own defects typically add over 60 µΩ·cm per at.%)", "The resistivity of foreign atoms between the sites of Al6Re", "The resistivity of O in place of an atom in conductors for wiring (those whose own defects typically add over 60 µΩ·cm per at.%)", "The resistivity of foreign atoms on the Al site 8e of Al6Re", "The resistivity of foreign atoms on the Al site 8f of Al6Re", "The resistivity of foreign atoms on the Al site 8g of Al6Re", "The resistivity of foreign atoms on the Re site of Al6Re", "The resistivity of O paired with a vacancy or a displaced atom in conductors for wiring (those whose own defects typically add over 60 µΩ·cm per at.%)"], "structures, in r²SCAN": {"crystal": {"primitive vectors, Å": [[3.7939, -3.2875, 0.0], [3.7939, 3.2875, 0.0], [0.0, 0.0, 8.9985]], "atoms, Å": ["Al 2.4623 0 0", "Al 5.1256 0 4.4993", "Al 5.1256 0 0", "Al 2.4623 0 4.4993", "Al 3.7939 -2.4164 5.4038", "Al 3.7939 2.4164 0.9045", "Al 3.7939 -2.4164 8.094", "Al 3.7939 2.4164 3.5947", "Al 5.1655 -1.9208 2.2496", "Al 2.4224 1.9208 6.7489", "Al 2.4224 -1.9208 2.2496", "Al 5.1655 1.9208 6.7489", "Re 3.7939 0.2799 2.2496", "Re 3.7939 -0.2799 6.7489"], "supercell, in primitive vectors": [[-2, 2, -1], [-2, 2, 1], [2, 2, 1]]}, "O between the sites": {"place in the crystal, Å": [3.794, 3.005, 6.749], "nearest atoms, from there": ["O 0 0 0", "Al -1.449 -1.181 0", "Al 1.449 -1.181 0", "Al 0 1.238 -1.414", "Al 0 1.238 1.414", "Al 0 -0.567 3.215", "Al 0 -0.567 -3.215", "Al 2.426 2.216 0", "Al -2.426 2.216 0", "Re 0 -3.323 0", "Re 0 3.338 0", "Al 2.468 0.266 2.265", "Al -2.468 0.266 2.265", "Al 2.468 0.266 -2.265", "Al -2.468 0.266 -2.265", "Re 3.796 -0.003 0", "Re -3.796 -0.003 0", "Al -1.325 -2.977 2.253", "Al 1.325 -2.977 2.253", "Al 1.325 -2.977 -2.253", "Al -1.325 -2.977 -2.253", "Al -1.338 3.624 2.244", "Al 1.338 3.624 2.244", "Al 1.338 3.624 -2.244", "Al -1.338 3.624 -2.244"]}, "O beside a vacancy on the Al site 8e": {"place in the crystal, Å": [2.462, 0.0, 0.0], "nearest atoms, from there": ["O -1.469 0.291 0.355", "Al 2.455 0.023 -0.004", "Al -1.028 1.25 1.885", "Re 1.347 -0.284 -2.336", "Re 1.39 0.292 2.339", "Al 1.246 -2.304 -0.829", "Al -2.465 0.887 -0.983", "Al 1.312 2.381 0.885", "Al -1.028 -1.383 -2.334", "Al -0.037 -1.869 2.243", "Al -2.646 -0.931 0.9", "Al -0.034 1.899 -2.271", "Al -1.144 -3.391 0.019", "Al -1.126 3.486 -0.041", "Al 2.684 -1.922 2.248", "Al 2.683 1.918 -2.26", "Al -2.459 -0.828 3.559", "Al 1.351 -4.158 0.882", "Al 1.358 4.148 -0.929", "Al -2.466 0.876 -3.621", "Re -2.446 -3.013 2.251", "Al -0.012 0.072 4.495", "Re -2.438 3.023 -2.27", "Al 1.332 2.458 3.564", "Al 1.36 -2.468 -3.553", "Al 0.007 -0.002 -4.536", "Al 3.735 -1.371 -2.207"]}, "O beside a vacancy on the Al site 8f": {"place in the crystal, Å": [3.794, -2.416, 5.404], "nearest atoms, from there": ["O -1.023 -1.366 -0.543", "Al 0.009 -0.106 2.467", "Al 0.188 -1.726 -1.759", "Re -0.011 2.159 1.365", "Al 1.285 2.275 -0.882", "Al -1.328 -2.159 1.111", "Al 2.479 -0.89 -0.909", "Al -1.325 2.345 -0.872", "Al -2.612 -0.7 -0.869", "Al 2.343 0.981 1.279", "Al -2.387 1.023 1.365", "Al 1.418 -2.269 1.41", "Al 1.364 0.446 -3.112", "Al -1.383 0.528 -3.33", "Re 0.001 2.686 -3.14", "Re 3.82 -1.158 1.343", "Re -3.837 -1.154 1.354", "Al -2.443 -0.918 3.568", "Al 1.328 -4.124 -0.905", "Al 2.465 -0.843 3.589", "Al 3.794 1.522 -1.801", "Al 1.318 2.35 3.59", "Al -1.318 2.406 3.594", "Al -3.827 1.609 -1.867", "Al -1.315 -4.335 -0.94", "Re -0.004 -4.446 1.334", "Al 1.363 4.323 1.344"]}, "O in a hole 3.2 Å from a vacancy on the Al site 8g": {"place of the site that lost its atom, Å": [5.165, -1.921, 2.25], "nearest atoms, from there": ["Al -2.624 -0.026 0", "Re -1.443 2.293 0", "Al 1.091 -1.365 -2.178", "Al 1.091 -1.365 2.178", "Re 2.536 -1.183 0", "Al 2.342 0.934 -1.383", "Al 2.342 0.934 1.383", "Al -1.366 -2.205 -1.317", "Al -1.366 -2.205 1.317", "Al -0.082 1.94 2.225", "Al -0.082 1.94 -2.225", "O 2.388 2.188 0", "Al 1.048 -3.275 0", "Al -1.38 -0.509 -3.157", "Al -1.38 -0.509 3.157", "Al 0.935 3.372 0", "Al -2.702 1.901 -2.24", "Al -2.702 1.901 2.24", "Re -1.368 -4.375 0", "Al 3.775 -1.428 2.255", "Al 3.775 -1.428 -2.255", "Al -3.84 -1.364 2.238", "Al -3.84 -1.364 -2.238", "Al 1.037 0.542 -4.505", "Al 1.037 0.542 4.505", "Al -1.426 4.383 -1.341", "Al -1.426 4.383 1.341", "Al 4.855 -0.012 0", "Al 2.412 2.762 -3.2", "Al 2.412 2.762 3.2", "Al 3.847 3.364 0", "Al 4.878 1.937 -2.257", "Al 4.878 1.937 2.257", "Re 2.417 5.52 0"]}, "O beside a vacancy on the Re site": {"place in the crystal, Å": [3.794, 0.28, 2.25], "nearest atoms, from there": ["O 1.432 1.251 1.416", "Al -0.188 2.109 1.24", "Al -0.04 2.015 -1.424", "Al -1.385 -2.085 -0.027", "Al 1.403 -2.123 0.016", "Al 1.351 -0.265 -2.217", "Al -2.407 1.091 0.001", "Al -1.392 -0.258 -2.255", "Al -1.387 -0.298 2.256", "Al 2.474 1.133 -0.141", "Al 1.394 -0.378 2.315", "Al -0.005 -2.6 -3.027", "Al -0.009 -2.666 3.099", "Al 3.753 -1.141 -1.312", "Al -3.761 -1.127 1.313", "Al -3.762 -1.134 -1.332", "Al 3.766 -1.154 1.338", "Al 2.425 2.879 2.185", "Al -2.467 2.959 -2.243", "Re 0.002 -0.54 -4.465", "Al 2.444 3.046 -2.243", "Re -0.003 -0.553 4.473", "Al -2.484 3.054 2.247", "Al 1.401 4.387 0.053", "Al -1.405 4.392 -0.051", "Al -0.005 -4.433 1.335", "Al 0.005 -4.474 -1.396"]}, "O in a hole 3.1 Å from a vacancy on the Al site 8f": {"place of the site that lost its atom, Å": [3.794, -2.416, 5.404], "nearest atoms, from there": ["Al 0 -1.79 -1.53", "Al 0 -0.12 2.413", "Re 0 2.165 1.362", "Al 2.463 -0.912 -0.884", "Al -2.463 -0.912 -0.884", "Al 1.302 2.336 -0.88", "Al -1.302 2.336 -0.88", "Al 2.353 1.001 1.286", "Al -2.353 1.001 1.286", "Al -1.361 -2.231 1.261", "Al 1.361 -2.231 1.261", "O 0 -0.575 -3.035", "Al 1.445 0.593 -3.154", "Al -1.445 0.593 -3.154", "Re 0 2.737 -3.147", "Re 3.8 -1.163 1.341", "Re -3.8 -1.163 1.341", "Al 2.448 -0.879 3.579", "Al -2.448 -0.879 3.579", "Al 3.819 1.539 -1.788", "Al -3.819 1.539 -1.788", "Al -1.319 2.37 3.587", "Al 1.319 2.37 3.587", "Al 1.332 -4.208 -0.921", "Al -1.332 -4.208 -0.921", "Re 0 -4.451 1.328", "Al 0 -1.784 -4.456", "Al 2.41 -2.802 -3.148", "Al -2.41 -2.802 -3.148", "Re 0 -3.925 -3.15", "Al 0 -0.029 -6.335"]}}, "run_times": ["r²SCAN relaxation of the perfect crystal in our DFT code (14 atoms): 39 s on 8 vCPUs (Intel Xeon).", "r²SCAN relaxations from several starts, without symmetry, in our DFT code, 8 runs (56 to 57 atoms): 280 to 4,138 s each on 16 vCPUs (AMD EPYC, Intel Xeon, Intel Xeon 6975P-C).", "r²SCAN search for lower electronic states in our DFT code, 6 runs (56 to 57 atoms): 182 to 517 s each on 16 vCPUs (AMD EPYC, Intel Xeon, Intel Xeon 6975P-C, Intel Xeon Platinum 8488C).", "PBEsol stresses of the perfect crystal, for its volume, in our DFT code (14 atoms): 70 s on 8 vCPUs (AMD EPYC).", "PBEsol search for lower electronic states in our DFT code, 6 runs (56 to 57 atoms): 80 to 219 s each on 16 vCPUs (AMD EPYC, AMD EPYC 9755, Intel Xeon, Intel Xeon 6975P-C).", "RPBE stresses of the perfect crystal, for its volume, in our DFT code (14 atoms): 71 s on 8 vCPUs (AMD EPYC).", "RPBE search for lower electronic states in our DFT code, 6 runs (56 to 57 atoms): 98 to 313 s each on 16 vCPUs (AMD EPYC, AMD EPYC 9755, Intel Xeon, Intel Xeon Platinum 8488C).", "r²SCAN relaxation in our DFT code, 8 runs (224 to 225 atoms): 277 to 2,343 s each on 16 vCPUs (AMD EPYC, Intel Xeon).", "r²SCAN residual resistivity in our DFT code, 15 runs (56 to 225 atoms): 101 to 1,505 s each on 16 vCPUs (AMD EPYC, Intel Xeon, Intel Xeon 6975P-C).", "PBEsol residual resistivity in our DFT code, 4 runs (224 to 225 atoms): 292 to 1,026 s each on 16 vCPUs (AMD EPYC, Intel Xeon 6975P-C).", "RPBE residual resistivity in our DFT code, 5 runs (224 to 225 atoms): 281 to 965 s each on 16 vCPUs (AMD EPYC, Intel Xeon 6975P-C).", "LAK stresses of the perfect crystal, for its volume, in our DFT code (14 atoms): 175 s on 8 vCPUs (Intel Xeon).", "LAK residual resistivity in our DFT code, 5 runs (224 to 225 atoms): 366 to 1,763 s each on 16 vCPUs (AMD EPYC, AMD EPYC 9755, AMD EPYC 9R45, Intel Xeon).", "r²SCAN+SOC residual resistivity in our DFT code, 6 runs (56 to 57 atoms): 528 to 1,844 s each on 16 vCPUs (AMD EPYC, Intel Xeon, Intel Xeon 6975P-C).", "r²SCAN single point on the perfect supercell in our DFT code, 2 runs (56 to 224 atoms): 18 to 35 s each on 16 vCPUs (AMD EPYC).", "PBEsol single point on the perfect supercell in our DFT code (224 atoms): 33 s on 16 vCPUs (AMD EPYC).", "RPBE single point on the perfect supercell in our DFT code (224 atoms): 41 s on 16 vCPUs (AMD EPYC).", "r²SCAN stresses of the perfect crystal, for its volume, in our DFT code (14 atoms): 123 s on 8 vCPUs (Intel Xeon).", "r²SCAN relaxation in our DFT code, in which at least one calculation stopped for want of memory: 864 s on 16 vCPUs (Intel Xeon 6975P-C).", "r²SCAN relaxation in our DFT code (224 atoms): 25 s on one H100.", "PBEsol residual resistivity in our DFT code, in which at least one calculation stopped for want of memory, 2 runs: 274 to 1,423 s each on 16 vCPUs (AMD EPYC, Intel Xeon).", "PBEsol residual resistivity in our DFT code, 2 runs (224 atoms): 28 s each on one H100.", "LAK residual resistivity in our DFT code, in which at least one calculation stopped for want of memory: 731 s on 16 vCPUs (Intel Xeon Platinum 8488C).", "LAK residual resistivity in our DFT code (224 atoms): 37 s on one H100.", "r²SCAN residual resistivity in our DFT code, in which at least one calculation stopped for want of memory, 2 runs: 1,097 to 1,870 s each on 16 vCPUs (Intel Xeon).", "r²SCAN residual resistivity in our DFT code, 2 runs (224 atoms): 38 to 39 s each on one H100.", "RPBE residual resistivity in our DFT code, in which at least one calculation stopped for want of memory: 510 s on 16 vCPUs (Intel Xeon).", "RPBE residual resistivity in our DFT code (224 atoms): 26 s on one H100."]}